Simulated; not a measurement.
{"title": "Diffusion of La through RuTi, by Ti vacancies", "series": ["Guests in RuTi, on the Ti site", "La in intermetallic compounds, on a host atom's site"], "method": "Plane-wave PAW DFT in our DFT code, in a neutral periodic cell of the ideal crystal, of fixed size, at 0 K, with no zero-point energy or spin–orbit coupling. The learned potential PET-OMat-S 1.0 proposed starting structures, and gives none of the values. r²SCAN relaxed them with quicker settings: a 2×2×2 k-mesh, a smearing of 0.2 eV, coarser grids, larger cores for a host's late metals, and plane waves that fade out around 390 eV. r²SCAN's energies are single points at those structures, on a 5×5×5 mesh (interpolated from a coarser one) with that cutoff at 450 eV and a search for lower electronic and magnetic states, and are extrapolated from a smearing of 0.1 eV to none. PBEsol, RPBE and optB86b-vdW gave single points on the coarse mesh, with spin only where r²SCAN has moments and with those structures stretched to each one's own lattice, and take r²SCAN's correction for the mesh.", "search": "The potential found 7 forms and tried 44 paths between them. r²SCAN then made 8 relaxations, screened the saddles that could matter by single points, and made 2 climbing-image elastic bands, from bent starts. No saddle's vibrations were calculated. The search allows one vacancy, within 5.6 Å of the guest, and at most one host atom on a wrong site, so it leaves out clusters of vacancies. This is diffusion through the perfect lattice, while in a real film grain boundaries are often much faster.", "definitions": "The migration barrier is the highest saddle of the lowest path found on which the guest can travel without end, over the defect's lowest form. The pair has to travel as a whole, so the vacancy must also get round the guest, or leave it and come back. A binding energy is positive where the two attract. The activation energies are the highest saddle over the lone guest on its site, with and without the cost of making the vacancy, and hold at low temperature while few guests are paired. But where a vacancy costs less than the binding energy, most guests on these sites are paired in equilibrium, so the one with equilibrium vacancies counts from the pair, and equals the migration barrier. Clusters aren't allowed for. A guest that prefers another sort of site has to pay that difference too. A removed host atom goes to a reservoir at either of two limits. Each is where the host meets that pure element (hexagonal close-packed Ru; hexagonal close-packed Ti) or, if that comes first, where the other element's vacancies cost nothing. Each method has its own limits, which are named as in r²SCAN. These are outer bounds, which ignore antisites, the host's other compounds and any that the guest would form. A relaxation volume is by how much the defect would swell a free crystal, and directions are on the conventional cell's three axes.", "known_errors": "Against measurements, the main method's activation energies with equilibrium vacancies, taken at a pure element's chemical potential or midway between the two and not at these records' narrower limits, were 51% off on average (2.25 eV, and at worst 101% too high, for Mo in MoSi₂) for 10 cases in TiC, ZrC, NbC, NiAl, MoSi₂, TiSi₂, CoSi₂ and TiN, and 9 were too high. That misses our mark for the values. The other functionals erred alike. The cell's size and the search's limits explain a part. The rest, which wasn't tested, is probably that real samples are off stoichiometry, and diffuse by clusters of defects or along boundaries. So diffusion in a real film may be many decades faster. The barrier wasn't checked apart from the other terms. In tests, a final mesh 1.6 times as dense moved 9 barriers by 0.01 eV on average (0.4% of their size, and 0.03 eV at most), and 21 vacancies' formation energies by 0.03 eV on average (1.4% of their size, and 0.13 eV at most). Cells of twice the size moved 14 barriers by 0.09 eV on average (3.0% of their size, and 0.39 eV at most), and 12 vacancies' formation energies by 0.07 eV on average (2.3% of their size, and 0.29 eV at most). VASP in our DFT code's place moved 7 barriers by 0.01 eV on average (0.3% of their size, and 0.02 eV at most), and 4 vacancies' formation energies by 0.01 eV on average (0.3% of their size, and 0.02 eV at most). The search can miss a lower path or form. Of 53 routes that a test searched again, twice as hard and with other potentials, 4 ended with a saddle or a resting form over 0.1 eV lower, and 2 with one that much higher, by up to 23% of the barrier. Binding energies are less sure in proportion. The denser mesh moved 7 of them by 0.03 eV on average (9% of their size, and 0.06 eV at most), and the larger cells moved 10 by 0.04 eV (10%, and 0.14 eV at most).", "doubts": ["Some of these results are doubtful; see the notes after them."], "host": {"name": "RuTi", "structure": "CsCl type", "space_group": "Pm-3m (221)", "r²SCAN lattice constants, Å": [3.066, 3.066, 3.066], "r²SCAN bulk modulus, GPa": 229, "supercell": "108 sites, at least 13.01 Å from their images", "formation energy, eV per atom": {"r²SCAN": -0.85, "PBEsol": -0.75, "RPBE": -0.74, "optB86b-vdW": -0.76}, "r²SCAN mean Bader charges, e": {"Ru": -1.45, "Ti": 1.45}, "r²SCAN chemical potentials, in eV from the pure elements'": {"Ru-rich": {"Ru": 0.0, "Ti": -1.7}, "Ti-rich": {"Ru": -1.7, "Ti": 0.0}}}, "values": {"migration barrier, eV": {"r²SCAN": 2.91, "PBEsol": 2.83, "RPBE": 2.64, "optB86b-vdW": 2.75}, "vacancy's formation energy, eV": {"against pure Ti": {"r²SCAN": 3.86, "PBEsol": 3.66, "RPBE": 3.38, "optB86b-vdW": 3.44}, "Ru-rich": {"r²SCAN": 2.16, "PBEsol": 2.15, "RPBE": 1.9, "optB86b-vdW": 1.91}, "Ti-rich": {"r²SCAN": 3.86, "PBEsol": 3.66, "RPBE": 3.38, "optB86b-vdW": 3.44}}, "activation energy with equilibrium vacancies, eV": {"Ru-rich": {"r²SCAN": 4.25, "PBEsol": 4.32, "RPBE": 3.91, "optB86b-vdW": 4.04}, "Ti-rich": {"r²SCAN": 5.94, "PBEsol": 5.83, "RPBE": 5.4, "optB86b-vdW": 5.57}}, "binding energy of the lowest pair, eV": {"r²SCAN": 0.82, "PBEsol": 0.66, "RPBE": 0.63, "optB86b-vdW": 0.61}, "activation energy at a fixed concentration of vacancies, eV": {"r²SCAN": 2.09, "PBEsol": 2.17, "RPBE": 2.01, "optB86b-vdW": 2.13}, "r²SCAN binding energy of a pair 5.31 Å apart, partly with the quicker settings, eV": -0.01, "the path's highest hop that moves the guest": {"in which": "the guest moves 2.43 Å", "its top over the lowest pair, eV": {"r²SCAN": 0.73, "PBEsol": 0.78, "RPBE": 0.7, "optB86b-vdW": 0.74}}, "directions": "That barrier is for travel in all three dimensions.", "agreement": "r²SCAN, PBEsol, RPBE and optB86b-vdW put the migration barrier from 2.64 to 2.91 eV, a spread of 9% of r²SCAN's value."}, "rates": {"about": "Each is log₁₀ of a rate in s⁻¹, as ν exp(−E/kT) with that functional's energy. ν is 5.8 THz, the frequency in a sine-shaped well of the limiting hop's r²SCAN height, length and mass. That leaves out the entropy and the number of equivalent hops, which can add two or more decades, and an error of 0.1 eV is 0.75 decades at 400 °C.", "one pair's passages over the highest saddle": {"100 °C": {"r²SCAN": -26.5, "PBEsol": -25.5, "RPBE": -22.9, "optB86b-vdW": -24.4}, "400 °C": {"r²SCAN": -9.0, "PBEsol": -8.4, "RPBE": -7.0, "optB86b-vdW": -7.8}, "800 °C": {"r²SCAN": -0.9, "PBEsol": -0.5, "RPBE": 0.4, "optB86b-vdW": -0.1}}}, "the lowest form, in r²SCAN": {"form": "The guest is on a site of Ti, 0.32 Å from its centre. Empty site: Ti (2.7 Å from the guest).", "guest's nearest atoms' distances, Å": {"Ru": [2.67, 2.67, 2.67, 2.67, 2.91, 2.91, 2.91, 2.91], "Ti": [3.17, 3.17, 3.18, 3.18, 3.39]}, "guest's Bader charge, e": 0.95, "guest's Bader volume, Å³": 17.6, "guest's moment, μB": 0.0, "relaxation volume, Å³": 7.4, "atoms around the guest (x y z from it, Å)": "Ru -1.67 -1.25 -1.66; Ru 1.67 -1.25 -1.66; Ru -1.67 -1.25 1.66; Ru 1.67 -1.25 1.66; Ru 1.57 1.87 -1.57; Ru -1.57 1.87 -1.57; Ru 1.57 1.87 1.57; Ru -1.57 1.87 1.57; Ti 0.00 0.32 3.16; Ti 0.00 0.32 -3.16; Ti -3.16 0.32 0.00; Ti 3.16 0.32 0.00; Ti 0.00 3.39 0.00"}, "the highest saddle, in r²SCAN": {"on a hop in which": "an atom of Ti moves 2.92 Å", "that atom's nearest atoms' distances, Å": {"Ru": [2.33, 2.33, 2.42, 2.42]}, "guest's nearest atoms' distances, Å": {"Ru": [2.71, 2.71, 2.73, 2.73, 2.82, 2.82, 2.83, 2.83], "Ti": [3.16, 3.18, 3.19, 3.19, 3.27, 3.33]}, "guest's Bader charge, e": 0.93, "guest's Bader volume, Å³": 17.2, "guest's moment, μB": 0.0, "relaxation volume, Å³": 12.3, "atoms around the guest (x y z from it, Å)": "Ru 1.42 -1.65 -1.62; Ru 1.42 1.65 -1.62; Ru 1.32 -1.75 1.63; Ru 1.33 1.75 1.63; Ru -1.72 1.58 -1.58; Ru -1.72 -1.58 -1.58; Ru -1.73 1.58 1.59; Ru -1.73 -1.58 1.59; Ti -0.14 0.00 -3.15; Ti -0.07 0.00 3.18; Ti -0.16 -3.18 0.00; Ti -0.16 3.18 0.00; Ti -3.27 0.00 0.01; Ti 2.98 0.00 1.47"}, "path": {"about": "Energies here are r²SCAN's with the quicker settings, over form A, which is the lowest with the final ones. These hops can be repeated without end, and each round advances the guest by 2.17 Å along [1 -1 0] on average.", "forms": {"A": {"energy, eV": 0.0, "form": "The guest is on a site of Ti, 0.32 Å from its centre. Empty site: Ti (2.7 Å from the guest)."}, "B": {"energy, eV": 0.68, "form": "The guest is on a site of Ti, 0.04 Å from its centre. Empty site: Ti (4.3 Å from the guest)."}}, "hops": [{"from": "A", "to": "B", "in which": "an atom of Ti moves 2.92 Å", "top, eV": 2.9}, {"from": "B", "to": "A", "in which": "an atom of Ti moves 2.92 Å", "top, eV": 2.9}, {"from": "A", "to": "A", "in which": "the guest moves 2.43 Å", "top, eV": 0.73}]}, "notes_on_the_results": {"doubts": ["A host atom's hop limits the path, and atoms can take wrong sites well under its top. Cycles with two host atoms on wrong sites weren't tried, so the barrier is an upper bound."]}, "run_times": ["r²SCAN relaxation of the perfect supercell, in our DFT code (108 atoms): 68 s on 16 vCPUs (AMD EPYC).", "r²SCAN single points at the full cutoff, on the fine mesh with a search for lower electronic states, and on the coarse mesh, in our DFT code, 2 runs (107 to 108 atoms): 961 to 984 s each on 16 vCPUs (AMD EPYC).", "single points in PBEsol, RPBE, optB86b-vdW, in our DFT code, 2 runs (107 to 108 atoms): 192 to 217 s each on 8 vCPUs (AMD EPYC).", "relaxations of a reference crystal or molecule in each functional, in our DFT code, 8 runs (2 to 4 atoms): 6 to 47 s each on 8 vCPUs (AMD EPYC).", "a search for forms and paths with the learned potential PET-OMat-S 1.0, which only proposes structures (107 atoms): 250 s on 8 vCPUs (Intel Xeon).", "a stretch of the search for the lowest path, which is many r²SCAN relaxations and elastic bands, in our DFT code (107 atoms): 55 s on one H100.", "r²SCAN single points at the full cutoff, on the fine mesh with a search for lower electronic states, and on the coarse mesh, in our DFT code, 4 runs (107 to 108 atoms): 41 to 52 s each on one H100.", "single points in PBEsol, RPBE, optB86b-vdW, in our DFT code, 2 runs (107 to 108 atoms): 19 to 26 s each on one H100.", "a search for single sites' forms with the learned potential PET-OMat-S 1.0, which only proposes structures, 2 runs (107 to 108 atoms): 43 to 243 s each on 4 vCPUs (AMD EPYC).", "r²SCAN relaxations of one site, in our DFT code, 2 runs (107 to 108 atoms): 113 to 157 s each on 8 vCPUs (AMD EPYC, AMD EPYC 9755)."]}